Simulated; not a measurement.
{"formula": "Li4NiCuGa2", "space_group": "P-4m2", "property": "orbital make-up of the electronic states", "method": {"name": "r²SCAN, with Löwdin's projections of the states", "program": "our DFT code", "known_error": "In our tests on 61 crystals, our DFT code and VASP agreed within 0.05 eV on a centre and 1 point on a share nine times in ten, but another choice of orbitals often changes a share by 10 to 60% of itself, and typically moves a centre by 0.1 eV, or by 0.3 for an early metal's d and 0.7 for a metal's p."}, "notes": ["Our DFT code projects the states on free atoms' orbitals, made orthogonal by Löwdin's method, and our own script averages over energy, so counts and shares are approximate.", "A shell's centre is the mean energy of the middle 80% of its filled states, over all its element's atoms, and its marks are the means around their 10% and 90% points. Its count includes its share of the bonds, so a formally empty shell has one too.", "Energies are from the Fermi level, and states are counted down to −12 eV, or −17 for Ga 4s and Ga 4p. A shell may have gaps between its marks, so its centre is a mean and needn't be a level. Weight in a distant band can pull a mark far out, and the centre too.", "Densities of states are of both spins, and are converged to about 5%, except beside narrow peaks and in dips. Those at the Fermi level are averaged over about 0.1 eV, so beside a steep edge they take in its tail.", "The rest of the states lies in shells that aren't named, such as most elements' outer s, or in no orbital, as between the atoms. Most metals' empty p shells aren't projected on, so their neighbours' counts and shares take in part of that weight."], "values": {"filled_shells": {"Ni 3d": {"electrons_per_atom": 8.9, "centre_eV": -1.6, "lower_mark_eV": -2.4, "upper_mark_eV": -0.8}, "Cu 3d": {"electrons_per_atom": 9.8, "centre_eV": -3.09, "lower_mark_eV": -3.5, "upper_mark_eV": -2.4}, "Ga 4s": {"electrons_per_atom": 1.4, "centre_eV": -6.46, "lower_mark_eV": -7.9, "upper_mark_eV": -2.5}, "Ga 4p": {"electrons_per_atom": 3.0, "centre_eV": -2.26, "lower_mark_eV": -4.2, "upper_mark_eV": -0.4}}, "states_at_the_fermi_level_per_eV_per_atom": 0.35, "mean_states_per_eV_per_atom_in_ranges_from_the_fermi_level": {"−1.5 to 0 eV": 0.56, "−0.3 to 0 eV": 0.4, "0 to 0.3 eV": 0.35, "0 to 1.5 eV": 0.28}, "shares_at_the_fermi_level_percent": {"Ga 4p": 51, "Ni 3d": 24, "Ga 4s": 4, "Cu 3d": 4, "the rest": 17}, "states_at_the_fermi_level_per_eV_per_atom_of_its_element": {"Ni 3d": 0.69, "Cu 3d": 0.11, "Ga 4s": 0.053, "Ga 4p": 0.72}}, "structure": {"cell": {"a": 4.161, "c": 5.917}, "sites": [["Li", "1a", 0, 0, 0], ["Li", "1c", 0.5, 0.5, 0.5], ["Li", "2g", 0, 0.5, 0.2482], ["Ni", "1b", 0.5, 0.5, 0], ["Cu", "1d", 0, 0, 0.5], ["Ga", "2g", 0, 0.5, 0.7634]], "relaxed_in": "r²SCAN", "starting_structure": "a calculated one from the Open Quantum Materials Database"}, "ground_state": {"method": "r²SCAN", "program": "our DFT code", "energy_above_hull_meV_per_atom": 10, "magnetic_order": "none"}, "notes_on_the_results": {"notes": ["Within 1.5 eV of the Fermi level the density of states, per eV and atom and averaged over about 0.1 eV, is highest (1.17) at −1.40 eV. It stays above half of that from −2.08 to −1.18 eV, which reaches beyond those 1.5 eV. Within 1.5 eV of the Fermi level it is lowest (0.20) at the upper end of that range."]}, "run_times": {"this_property": ["Our DFT code, r²SCAN single point with density of states (8 atoms, 486 k-points, 2,816-point k-mesh for the density of states): 1.7 min on 4 vCPUs (Intel Xeon)."]}}